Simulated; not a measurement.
{"formula": "InCr2S4", "space_group": "Fd-3m", "property": "magnetocrystalline anisotropy and orbital moments", "method": {"name": "r²SCAN with spin–orbit coupling, by second variation with a local stand-in for r²SCAN's exchange–correlation kernel in the spins' response", "program": "dft", "known_error": "We haven't tested its orbital moments against measurements."}, "notes": ["Orbital moments are means over a site's atoms, within atomic spheres, in second variation, and positive where parallel to the atom's spin.", "The finest k-mesh has 125 points, with 156 empty bands and a smearing of 0.1 eV.", "The remaining notes are on the crystal's structure and ground state.", "Without a U, r²SCAN can turn an insulating sulfide or selenide with moments into a metal, as r²SCAN did GaV₄S₈ in our tests, though most such metals had no gap in HSE06 either.", "r²SCAN can give a metal moments that are too large, or that the real one lacks, and can choose the wrong order."], "structure": {"origin_choice": 2, "cell": {"a": 10.384}, "sites": [["In", "8a", 0.125, 0.125, 0.125], ["Cr", "16d", 0.5, 0.5, 0.5], ["S", "32e", 0.2642, 0.2642, 0.2642]], "relaxed_in": "r²SCAN", "starting_structure": "a calculated one from the Alexandria database"}, "values": {"anisotropy_constant_MJ_per_m3": null, "spin_magnetisation_T": 0.56, "orbital_moments_μB": {"spins along a": {"Cr": -0.02}}}, "ground_state": {"method": "r²SCAN", "program": "dft", "energy_above_hull_meV_per_atom": 22, "magnetic_order": "ferromagnetic"}, "notes_on_the_results": {"notes": ["Spin–orbit coupling is added to the collinear state by second variation. In r²SCAN the spin moments within atomic spheres are In 0.05, Cr 3.08, S −0.06 μB.", "The crystal and its order are cubic, so to second order in the coupling no direction is favoured. The fourth-order constant that is left isn't calculated. In a metal it is usually some hundredths of a MJ/m³, but can be much more where an atom has a large orbital moment."]}, "run_times": {"this_property": ["r²SCAN single point with force-theorem magnetic anisotropy (14 atoms, 5×5×5 k-mesh, spin-polarised): 54 s on 4 vCPUs (AMD EPYC)."]}}